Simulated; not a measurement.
{"formula": "KEuSiS4", "space_group": "P2_1/m", "property": "orbital make-up of the electronic states", "method": {"name": "r²SCAN, with Löwdin's projections of the states", "program": "our DFT code", "known_error": "In our tests on 61 crystals, our DFT code and VASP agreed within 0.05 eV on a centre and 1 point on a share nine times in ten, but another choice of orbitals often changes a share by 10 to 60% of itself, and typically moves a centre by 0.1 eV, or by 0.3 for an early metal's d and 0.7 for a metal's p."}, "notes": ["Our DFT code projects the states on free atoms' orbitals, made orthogonal by Löwdin's method, and our own script averages over energy, so counts and shares are approximate.", "A shell's centre is the mean energy of the middle 80% of its filled states, over all its element's atoms, and its marks are the means around their 10% and 90% points. Its count includes its share of the bonds, so a formally empty shell has one too.", "Energies are from the Fermi level, and states are counted down to −12 eV, or −17 for K 3p, Eu 5d, Si 3p and S 3p. A shell may have gaps between its marks, so its centre is a mean and needn't be a level. Weight in a distant band can pull a mark far out, and the centre too.", "Densities of states are of both spins, and are converged to about 5%, except beside narrow peaks and in dips. Those at the Fermi level are averaged over about 0.1 eV, so beside a steep edge they take in its tail.", "The empty d shell of K isn't projected on, though those of Ca, Sr and Ba are. So the other atoms' figures take in part of that weight, and can read up to about a fifth higher than they would beside one of those three.", "The rest of the states lies in shells that aren't named, such as most elements' outer s, or in no orbital, as between the atoms. Most metals' empty p shells aren't projected on, so their neighbours' counts and shares take in part of that weight.", "The d shell of Eu is wide enough to take in part of the neighbours' states, so its weight in the filled states and at the Fermi level can be too high.", "These states are calculated without spin–orbit coupling, which would split Eu 4f.", "The remaining notes are on the crystal's structure and ground state.", "r²SCAN can make the volume of a compound of divalent Eu 5% too small. It also binds trivalent Eu too weakly, by about 0.6 eV for each Eu atom beyond its usual error, in our test against measurement.", "r²SCAN can choose the wrong magnetic order in a metal."], "caution": "The crystal's structure or ground state is in some doubt; see the notes after the results.", "values": {"filled_shells": {"K 3p": {"electrons_per_atom": 6.0, "centre_eV": -12.97, "lower_mark_eV": -13.1, "upper_mark_eV": -12.8}, "Eu 5d": {"electrons_per_atom": 1.6, "centre_eV": null, "lower_mark_eV": null, "upper_mark_eV": -0.8}, "Eu 4f": {"electrons_per_atom": 6.5, "centre_eV": -0.85, "lower_mark_eV": -1.3, "upper_mark_eV": -0.4}, "Si 3p": {"electrons_per_atom": 2.2, "centre_eV": null, "lower_mark_eV": null, "upper_mark_eV": -3.0}, "S 3p": {"electrons_per_atom": 4.7, "centre_eV": -1.95, "lower_mark_eV": -4.4, "upper_mark_eV": -0.6}}, "states_at_the_fermi_level_per_eV_per_atom": 0.63, "mean_states_per_eV_per_atom_in_ranges_from_the_fermi_level": {"−1.5 to 0 eV": 1.45, "−0.3 to 0 eV": 0.45, "0 to 0.3 eV": 0.44, "0 to 1.5 eV": 0.094}, "shares_at_the_fermi_level_percent": {"Eu 4f": 63, "S 3p": 34, "Eu 5d": 2, "the rest": 2}, "states_at_the_fermi_level_per_eV_per_atom_of_its_element": {"Eu 5d": 0.068, "Eu 4f": 2.79, "Si 3p": 0.008, "S 3p": 0.37}}, "structure": {"cell": {"a": 6.616, "b": 6.445, "c": 8.693, "beta": 107.23}, "sites": [["K", "2e", 0.2272, 0.25, 0.4363], ["Eu", "2e", 0.2641, 0.25, 0.9451], ["Si", "2e", 0.7223, 0.25, 0.8196], ["S", "2e", 0.9052, 0.25, 0.0653], ["S", "2e", 0.9107, 0.25, 0.6633], ["S", "4f", 0.5051, 0.5021, 0.7783]], "relaxed_in": "r²SCAN", "starting_structure": "a calculated one from the Open Quantum Materials Database"}, "ground_state": {"method": "r²SCAN", "program": "our DFT code", "energy_above_hull_meV_per_atom": 11, "magnetic_order": "ferromagnetic", "kind_of_order_is_decided_in_this_method": false}, "notes_on_the_results": {"notes": ["Part of Eu 5d lies far down, among the s bands, which pull its lower mark down to −12.4 eV, and can pull its centre too, which comes out at −3.96 eV, so neither is given as a value.", "Part of Si 3p lies far down, among the s bands, which pull its lower mark down to −12.1 eV, and can pull its centre too, which comes out at −6.52 eV, so neither is given as a value.", "Within 1.5 eV of the Fermi level the density of states, per eV and atom and averaged over about 0.1 eV, is highest (2.07) at −1.10 eV. It stays above half of that from −1.63 to −0.38 eV, which reaches beyond those 1.5 eV. Within 1.5 eV of the Fermi level it is lowest (0.000) at the upper end of that range.", "The remaining notes are on the crystal's structure and ground state.", "The crystal lies 11 meV per atom above another structure of this formula, a measured one (COD 4319634) in space group P2_1.", "Its Eu has a moment of about 6 μB, which marks it as trivalent, or nearly so. The real trivalent ion has no moment in its ground state, since its orbital moment, which is left out here, cancels its spin. r²SCAN also puts its one empty majority-spin 4f level at or just above the Fermi level, which closes any real gap or makes it far too narrow.", "The magnetic order is undecided, since the lowest states are too close to rank with confidence.", "r²SCAN puts europium's filled 4f states too high, which often closes a gap, and then makes its magnetic order unreliable. In that functional the crystal's electrons nearly fill whole bands, so the real one may well be a semiconductor."]}, "run_times": {"this_property": ["Our DFT code, r²SCAN single point with density of states (14 atoms, 180 k-points, 880-point k-mesh for the density of states, spin-polarised): 2.7 min on 16 vCPUs (AMD EPYC)."]}}